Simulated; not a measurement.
{"formula": "CaSiO3", "space_group": "C2/c", "property": "point defect", "of": {"defect": "interstitial Ca"}, "method": {"name": "HSE06 supercell at one k-point, with the atoms held where r²SCAN left them after a search in PBEsol, and corrected for its size", "program": "VASP 6.6.1, with our DFT code for the band gap and the permittivities, and pydefect 0.10.1 for the correction", "known_error": "This sort of defect wasn't checked systematically, but donors' levels deeper than 0.1 eV were 0.3 eV from measured ones on average, and anion vacancies' 0.5 eV."}, "notes": ["Charges from +2 to 0 were calculated, in a supercell of 180 atoms whose images lie 11.8 Å apart. There, at one mean-value k-point, away from Γ, VASP relaxed seven defect structures with PBEsol, and then, with r²SCAN, the best at each charge that the defect held. A relaxation stops, often at its first step in the second functional, once it is predicted to gain under 4 meV more in the first or 8 meV in the second, and that gain is counted. One that runs out of steps may have up to 50 meV left. The size correction (after Kumagai and Oba) uses a static permittivity of 7.6 to 10.1 by axis.", "Only its likeliest places were calculated, so a lower one may have been missed. Only the nearest neighbours are listed, so longer bonds may be left out.", "The remaining notes are on the crystal's structure and ground state.", "A real form can lie above another if it is made at high pressure or temperature. DFT can also misrank two forms, as r²SCAN puts rutile above anatase, and hcp Co above bcc.", "The gap in r²SCAN is typically 20 to 30% too narrow, by our tests."], "caution": "Some of these results are doubtful; see the notes after them.", "values": {"host_band_gap_eV": 6.54, "stable_charges": null, "transition_levels": [{"charges": "+2/+1", "above_valence_band_eV": null, "below_conduction_band_eV": null}, {"charges": "+1/0", "above_valence_band_eV": null, "below_conduction_band_eV": null}]}, "structure": {"cell": {"a": 6.826, "b": 11.846, "c": 19.59, "beta": 90.65}, "sites": [["Ca", "4a", 0, 0, 0], ["Ca", "4e", 0, 0.0045, 0.25], ["Ca", "4e", 0, 0.3288, 0.25], ["Ca", "4e", 0, 0.6578, 0.25], ["Ca", "8f", 0.0111, 0.3355, 0.5004], ["Si", "8f", 0.0933, 0.1703, 0.6279], ["Si", "8f", 0.2016, 0.2027, 0.1222], ["Si", "8f", 0.2066, 0.4615, 0.1249], ["O", "8f", 0.0517, 0.0574, 0.8739], ["O", "8f", 0.0561, 0.2815, 0.8748], ["O", "8f", 0.1096, 0.3327, 0.1237], ["O", "8f", 0.1452, 0.1491, 0.1936], ["O", "8f", 0.1523, 0.1546, 0.0479], ["O", "8f", 0.1547, 0.4876, 0.6974], ["O", "8f", 0.1581, 0.4849, 0.5524], ["O", "8f", 0.1911, 0.1721, 0.7022], ["O", "8f", 0.2009, 0.1703, 0.5565]], "relaxed_in": "r²SCAN", "starting_structure": "a measured one from the Crystallography Open Database"}, "ground_state": {"method": "r²SCAN", "program": "our DFT code", "energy_above_hull_meV_per_atom": 17, "magnetic_order": "none"}, "notes_on_the_results": {"notes": ["VASP then ran HSE06 on two of the defect's structures and on the perfect cell, with the atoms held. Those are the states that were stable in r²SCAN or might become so, and the hybrid hasn't tested any other charge. The valence-band top is the perfect cell's highest level, moved by r²SCAN's step from its k-point to the true top, and the gap of 6.5 eV is HSE06's by our DFT code.", "As the Fermi level rises through the gap, the defect's charge seems to go from +2 to +1, then 0. (+2/+1) isn't settled: at a charge of +1, the study in r²SCAN, with self-interaction taken out, traps its electron, and the hybrid binds it less than that study does, and by under 0.6 eV if at all, on a structure from that study. (+1/0) isn't settled: at a charge of +1, the study in r²SCAN, with self-interaction taken out, traps its electron, and the hybrid binds it less than that study does, and by under 0.6 eV if at all, on a structure from that study. It isn't known whether the defect can turn negative.", "Counting from the valence-band top, the study from r²SCAN's energies, in the same gap, has (+2/+1) at 5.17 eV; (+1/0) not settled. That study's energy at a charge of +1 isn't plain r²SCAN's, whose self-interaction tends to spread a carrier. The trapped electron's energy is taken from its orbital, as calculated in the same structure without that carrier. Not all of that study's levels are settled.", "At a charge of +2, it has 9 O at 2.37 to 2.81 Å and 3 Si at 2.66 Å.", "With self-interaction taken out, the study in r²SCAN traps an electron 1.37 eV from the conduction-band bottom, at a charge of +1. Methods can differ by half an eV or more on such a carrier, even on one structure.", "These further numbers aren't settled. A state at a charge of +1 isn't counted, since a carrier is bound less than in r²SCAN with its self-interaction taken out. If it is counted, then by HSE06's own states, at +2 and +1, (+2/+1) lies 0.52 eV below the conduction-band bottom.", "HSE06 often makes so wide a gap too narrow, by a few tenths of an eV or, in the widest, by over 2 eV, so levels may lie further from one edge or both than is given, and one just inside the true gap may be missed.", "The remaining notes are on the crystal's structure and ground state.", "The crystal lies 17 meV per atom above another structure of this formula, a measured one (COD 9005777) in space group P-1."]}, "run_times": {"this_property": ["Our DFT code, r²SCAN single point (60 atoms, 12 k-points): 9 s on 16 vCPUs (AMD EPYC).", "Our DFT code, HSE06 single point (60 atoms, 9 k-points): 1.7 min on 32 vCPUs (AMD EPYC).", "Our DFT code, r²SCAN single point with band energies (60 atoms, 30 k-points, bands at 4 k-points): 29 s on 16 vCPUs (AMD EPYC).", "Our DFT code, r²SCAN DFPT Γ-point phonons, permittivity and Born charges with their ground state (60 atoms, 12 k-points, further k-points of its own for the field's response): 4.5 min on 16 vCPUs (AMD EPYC).", "pydefect, finite-size charge corrections, 14 runs: 2 to 6 s each on 4 vCPUs (AMD EPYC), summing to 51 s.", "Its runs, timed or not, include those on the perfect crystal, and the semilocal search for the defect's structures."]}}